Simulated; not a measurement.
{"reaction": "WOBr4 → WBr4 + O", "what": "Loss of O from tetrabromooxotungsten as an atom, in the gas", "about": "Each species is calculated as one uncharged molecule in vacuum, in its lowest form found, whatever its form in a real solid, liquid or vapour. Molecules are chosen to fill series, and some have never been made.", "series": ["Loss of O from W(O)Z4 as an atom, in the gas"], "method": {"program": "The DFT code, in Gaussian basis sets, with all electrons and scalar relativity (X2C).", "structures": "Shapes, conformers and spins were searched with the learned potential OrbMol-v2. The lowest few of each spin were then relaxed in PBE0-D3(BJ), which also gave the harmonic vibrations. That used x2c-TZVPPall on C and H, and the energies' basis on other atoms.", "energies": "Single points on those structures, each with a search for lower electronic states, in x2c-TZVPPall (quadruple zeta from K on) with added diffuse functions, and with no counterpoise correction. Open shells are unrestricted, and so is a singlet where that lowers it. Each species has the spin that is lowest in ωB97M-V, which is the main method. ωB97M(2) is a double hybrid. Its second-order term can fail badly for a partly filled d shell, above all in the first row.", "CCSD(T)": "On restricted Hartree–Fock orbitals, in x2c-TZVPPall, plus MP2's change on going to x2c-QZVPPall with added diffuse functions. Hf to Hg instead have cc-pwCVTZ-PP and cc-pwCVQZ-PP, with core potentials. The valence is correlated, with any shells just under it, and the rest is frozen. It isn't extrapolated to a complete basis.", "thermal_terms": "An ideal gas at 1 bar, of rigid rotors with PBE0-D3(BJ)'s unscaled harmonic vibrations. The entropy of modes under about 100 cm⁻¹ is damped by Grimme's formula. Only one conformer counts, so entropies and free energies of floppy molecules are rough. All the methods share these terms, and the spin–orbit shift.", "charges_and_bond_orders": "Intrinsic charges and spin populations come from the DFT code's own form of intrinsic atomic orbitals, and bond orders are Wiberg–Mayer indices in similar orbitals.", "spin_orbit_coupling": "Its shift is that of self-consistent two-component PBE0, in a triple-zeta basis with spin–orbit core potentials on heavy atoms. A light degenerate radical has its first-order lowering instead, and a free F, Cl or Br atom has its hydride's shift plus that lowering (an atom's from the DFT code's built-in PBE atom)."}, "check_against_measurements": "This reaction counts as unchecked, as the check had too few cases like it. On 30 measured transition metals' bond enthalpies (nearly all to F, Cl or methyl, and none of them to Zr or Hf), ωB97M-V is off by a mean of 18 kJ/mol (4.8%), and passes the marks that were set beforehand.", "check_of_the_search": "Of 139 random reactions that were searched again, with 2.5 times the effort and other random starts, 0 of 263 species and 2 of 32 saddles came out over 4 kJ/mol lower. The largest fall in a barrier was 41 kJ/mol (13%). The reaction enthalpies moved by a mean of 0.1 kJ/mol (0.04%). That leaves out 1 whose repeat hadn't ended.", "doubts": ["Some of these results are doubtful; see the notes after them."], "products_less_reactants": {"enthalpy_at_298_K_kJ_per_mol": {"ωB97M-V": 539.0, "PBE0-D3(BJ)": 551.4, "r²SCAN-D4": 590.2, "ωB97M(2)": 588.9, "CCSD(T)": 573.5}, "agreement": "The 5 values agree on its sign. They span 51 kJ/mol, or 10% of ωB97M-V's.", "its_parts_kJ_per_mol": {"ωB97M-V electronic energy": 547.8, "spin–orbit shift": -3.6, "PBE0-D3(BJ) zero-point energy": -9.8, "heating to 298 K": 4.5}, "PBE0-D3(BJ)_entropy_at_298_K_J_per_mol_K": 147, "ωB97M-V_Gibbs_energy_at_1_bar_kJ_per_mol": {"298 K": 495, "500 K": 467, "700 K": 440}, "D3(BJ)_dispersion's_part_of_PBE0's_value_kJ_per_mol": 5.9}, "the_broken_bond_in_PBE0-D3(BJ)": {"ligand": "O", "distances_Å": {"W–O": 1.661}, "bond_order": 1.99, "relaxed_force_constant_N_per_m": 1012, "ligand's_intrinsic_charge_e": -0.4, "ligand's_Bader_charge_e": -0.74, "electronic_energy_to_part_the_unrelaxed_fragments_kJ_per_mol": 734, "their_relaxation_afterwards_kJ_per_mol": {"the rest": -174, "the ligand": 0}}, "ceilings_on_the_rate": {"method": "A rough ceiling, as no path was searched: the equilibrium constant, times the rate at which the two products would rejoin if every collision of hard spheres 5 Å across did so, and at most kT/h. A barrier to rejoining, a change of spin or the need to line up makes the real rate lower, perhaps by powers of ten. It's the forward rate alone, in the high-pressure limit, so a small molecule at a reactor's pressure can be far slower, and a surface far faster. The rates aren't checked against measurements, and an error of 10 kJ/mol changes one 8-fold at 300 °C. The methods share their entropies, whose error can be tenfold too, and isn't in the spread.", "200 °C": {"log10_of_the_rate_per_s": {"ωB97M-V": -42.0, "PBE0-D3(BJ)": -43.4, "r²SCAN-D4": -47.7, "ωB97M(2)": -47.5, "CCSD(T)": -45.8}, "spread_across_methods_in_powers_of_ten": 5.7, "in_ωB97M-V": {"set_by": "the products' parting", "ΔH_kJ_per_mol": 540, "log10_of_the_prefactor_of_exp(−ΔH/RT)_per_s": 17.6}}, "300 °C": {"log10_of_the_rate_per_s": {"ωB97M-V": -31.7, "PBE0-D3(BJ)": -32.9, "r²SCAN-D4": -36.4, "ωB97M(2)": -36.3, "CCSD(T)": -34.9}, "spread_across_methods_in_powers_of_ten": 4.7, "in_ωB97M-V": {"set_by": "the products' parting", "ΔH_kJ_per_mol": 540, "log10_of_the_prefactor_of_exp(−ΔH/RT)_per_s": 17.4}}, "400 °C": {"log10_of_the_rate_per_s": {"ωB97M-V": -24.5, "PBE0-D3(BJ)": -25.5, "r²SCAN-D4": -28.5, "ωB97M(2)": -28.4, "CCSD(T)": -27.2}, "spread_across_methods_in_powers_of_ten": 4.0, "in_ωB97M-V": {"set_by": "the products' parting", "ΔH_kJ_per_mol": 540, "log10_of_the_prefactor_of_exp(−ΔH/RT)_per_s": 17.3}}}, "species": [{"species": "WOBr4", "name": "tetrabromooxotungsten", "formula": "Br4OW", "spin": "singlet", "starts_relaxed": {"by the learned potential": 16, "by DFT, until clearly higher": 3}, "in_PBE0-D3(BJ)": {"bonds_to_the_centre": [{"ligand": "O", "count": 1, "distances_Å": {"W–O": 1.661}, "bond_order": 1.99, "relaxed_force_constant_N_per_m": 1012, "ligand's_intrinsic_charge_e": -0.4}, {"ligand": "Br", "count": 4, "distances_Å": {"W–Br": 2.441}, "bond_order": 0.91, "relaxed_force_constant_N_per_m": 182, "ligand's_intrinsic_charge_e": -0.25}], "angles_degrees": {"Br–W–Br": [87, 153], "Br–W–O": [104]}, "centre's_charge_e": {"intrinsic": 1.38, "Bader": 2.41}, "dipole_moment_D": 0.7, "highest_filled_level_eV": -8.02, "orbital_gap_eV": 3.07, "zero_point_energy_kJ_per_mol": 18.1, "entropy_at_298_K_J_per_mol_K": 426, "strongest_harmonic_infrared_bands_[cm⁻¹,km/mol]": [[233, 17], [254, 1], [276, 177], [1087, 81]], "atoms_Å": "W 0.000 0.000 0.000; O -0.676 -0.712 1.339; Br -1.926 0.568 -1.387; Br 0.376 -1.869 -1.523; Br 2.396 -0.070 0.460; Br 0.097 2.366 0.592"}}, {"species": "WBr4", "name": "tungsten tetrabromide", "formula": "Br4W", "spin": "triplet", "⟨S²⟩_in_ωB97M-V": 2.011, "spins_tried": ["singlet", "triplet"], "electronic_energies_of_other_low_spins_over_this_one_kJ_per_mol": {"broken-symmetry singlet (a mixture of spins, with ⟨S²⟩ = 1.00 in ωB97M-V)": {"ωB97M-V": 29.6, "PBE0-D3(BJ)": 31.2, "r²SCAN-D4": 35.3, "ωB97M(2)": 28.0}}, "starts_relaxed": {"by the learned potential": 22, "by DFT, until clearly higher": 10}, "in_PBE0-D3(BJ)": {"bonds_to_the_centre": [{"ligand": "Br", "count": 4, "distances_Å": {"W–Br": 2.379}, "bond_order": 1.06, "relaxed_force_constant_N_per_m": 251, "ligand's_intrinsic_charge_e": -0.24}], "angles_degrees": {"Br–W–Br": [109, 110]}, "centre's_charge_e": {"intrinsic": 0.96, "Bader": 1.73}, "centre's_intrinsic_spin_population": 1.71, "dipole_moment_D": 0.0, "highest_filled_level_eV": -6.43, "orbital_gap_eV": 3.37, "zero_point_energy_kJ_per_mol": 8.4, "entropy_at_298_K_J_per_mol_K": 412, "strongest_harmonic_infrared_bands_[cm⁻¹,km/mol]": [[286, 124]], "atoms_Å": "W 0.000 0.000 0.000; Br 0.565 -2.307 0.128; Br 0.097 0.716 -2.266; Br 1.535 1.269 1.300; Br -2.201 0.324 0.841"}}, {"species": "O", "name": "oxygen atom", "formula": "O", "smiles": "[O]", "spin": "triplet", "⟨S²⟩_in_ωB97M-V": 2.004}], "notes_on_the_results": {"doubts": ["ωB97M-V's reaction energy is 35 kJ/mol below CCSD(T)'s 582 (both electronic), so the main value is unsure."]}, "run_times": ["search over shapes, conformers and spins, with the learned potential OrbMol-v2, 2 runs (5 to 6 atoms): 19 to 26 s each on 4 vCPUs (AMD EPYC).", "PBE0-D3(BJ) relaxations and vibrations, in the DFT code, 2 runs (5 to 6 atoms): 614 to 3,952 s each on 8 vCPUs (AMD EPYC).", "single points in four functionals, with PBE0's charges and bond orders, in the DFT code, 3 runs (5 to 6 atoms): 151 to 295 s each on 8 vCPUs (AMD EPYC).", "PBE0-D3(BJ) relaxations and vibrations, in the DFT code (1 atoms): 5 s on 4 vCPUs (Intel Xeon).", "single points in four functionals, with PBE0's charges and bond orders, in the DFT code (1 atoms): 4 s on 4 vCPUs (AMD EPYC).", "PBE0 single points without and with spin–orbit coupling, in the DFT code, 3 runs (1 to 6 atoms): 5 to 159 s each on 4 vCPUs (AMD EPYC).", "CCSD(T) in a triple-zeta basis, and MP2 in a quadruple-zeta one, in the DFT code (6 atoms): 227 s on 16 vCPUs (AMD EPYC).", "CCSD(T) in a triple-zeta basis, and MP2 in a quadruple-zeta one, in the DFT code, in which at least one calculation stopped for want of memory (5 atoms): 298 s on 16 vCPUs (AMD EPYC).", "CCSD(T) in a triple-zeta basis, and MP2 in a quadruple-zeta one, in the DFT code (5 atoms): 560 s on 32 vCPUs (AMD EPYC).", "CCSD(T) in a triple-zeta basis, and MP2 in a quadruple-zeta one, in the DFT code (1 atoms): 4 s on 4 vCPUs (AMD EPYC).", "PBE0-D3(BJ) single points of the two unrelaxed fragments, in the DFT code (5 atoms): 91 s on 4 vCPUs (AMD EPYC)."]}